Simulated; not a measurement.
{"fragment": "Mo(CO)4", "formula": "MoC4O4", "face": "Mo(321)", "about": "Part of a network of reactions for the thermal atomic layer deposition of Mo on itself. The slab was cut from the crystal at rev-vdW-DF2's lattice (a = 3.149 Å), and is 8.2 Å thick, with its lowest 45% of atoms held. It has narrow (110) terraces, between close-packed steps. In rev-vdW-DF2's tests of this slab with Cl, CO and an adatom, a finer k-mesh than the energies' moved an energy of adsorption by up to 0.02 eV (0.9%), a wider cell (where the site was the same) by 0.010 eV (0.5%), and more held layers by 0.007 eV (0.4%), where the percentages are of those energies' mean size.", "method": "Plane-wave PAW DFT. rev-vdW-DF2 made the structures and vibrations, from starts that learned potentials proposed, and r²SCAN+rVV10, optB88-vdW and RPBE are single points on those structures. optB88-vdW is close kin to rev-vdW-DF2, so their agreement shows little, and RPBE has no dispersion, so it binds large fragments too weakly. A star marks what is adsorbed. Each fragment is alone in its cell on a clean face, where a film that grows is crowded and rough. Energies are electronic, with no zero-point energy unless they say so. The slab is Mo66, with its lowest 30 atoms held, in a cell of 1.11 nm² by 25 Å, with a dipole correction. Its k-mesh is 2×2 shifted for structures and 3×3 for energies, which are extrapolated from a Gaussian smearing of 0.2 eV. Each energy had a search for lower electronic states. rev-vdW-DF2's also tested for a magnet, and the other methods have spin only where it found one. Free molecules and solids were relaxed in rev-vdW-DF2 too, in cells and meshes of their own, and each method has one cutoff for them and the slab. Atoms count as bonded within 1.22 times the sum of their covalent radii plus 0.1 Å, and hollows of different stacking aren't told apart. Wavenumbers are with the slab held still, so by the reduced mass the stretch of a bond to one of its atoms is too low, by up to about half where that atom is much the lighter.", "search": "The learned potential PET-MAD relaxed 112 starts, which were made by docking it at random sites. It then tried 96 changes to the lowest. Another learned potential relaxed 144 more starts. DFT relaxed 5 of the proposed structures.", "known_errors": ["Against 9 binding energies of H, O and small molecules on Ru, Rh and Ir, derived from measurements, the mean absolute error was 0.33 eV (29% of the mean size) in rev-vdW-DF2, 0.49 (43%) in r²SCAN+rVV10, 0.33 (29%) in optB88-vdW and 0.29 (25%) in RPBE. In rev-vdW-DF2, all of them were too strong. RPBE's error is mostly that of NH₃ and two alkanes, which it binds too weakly or not at all. In rev-vdW-DF2, 7 differences between them of over 0.2 eV (0.61 on average) were 25% off, and 100% had the right sign. So rev-vdW-DF2 missed our pass mark (0.2 eV and 25%, with differences under 50% off and 85% right in sign). Trends between faces are barely tested. No measured case had a halogen, a precursor or a large ligand, or was on Mo or a compound.", "In all 26 whole reactions that were checked against tabulated enthalpies (of metal halides, carbonyls and RuO₄), all four methods put the way from the gaseous precursor to the film too far uphill, by a mean 1.6 to 1.9 eV a molecule (47% to 57% of the mean size). Their spread doesn't show this error, and how it's shared among the steps is unknown.", "A random 75 early fragments were searched again, about three times as hard and from another seed. In rev-vdW-DF2 that found a state over 0.1 eV lower (3% of a mean formation energy) in 6 of them, by at most 0.8 eV. The larger ones among them had had about 50 to 65 starts on PET-MAD, where later ones have 112."], "first_starts_that_became_something_else_on_PET-MAD": {"Mo(CO)3* + CO*": 19, "Mo(CO)2* + 2 CO*": 2, "Mo(OCCO)(CO)2*": 2, "MoOC(CO)3*": 1}, "formation_energy_eV": {"reaction": "Mo(solid) + 4 CH4(g) + 4 H2O(g) → Mo(CO)4* + 12 H2(g)", "rev-vdW-DF2": 2.87, "r²SCAN+rVV10": 3.35, "optB88-vdW": 2.74, "RPBE": 5.16, "range": "2.42 eV, 69% of their mean size (0.61 eV without RPBE)", "signs": "agree"}, "in_rev-vdW-DF2": {"bonded": "Mo to 6 Mo; C to 1 Mo; O to 2 Mo (×3); C to 3 Mo; C to 4 Mo", "bonds_to_the_slab_Å": {"Mo1–Mo(s)": [2.69, 2.74, 2.9, 3.01, 3.15, 3.19], "C4–Mo(s)": [2.18], "O5–Mo(s)": [2.16, 2.45], "C6–Mo(s)": [2.21, 2.24, 2.3], "O7–Mo(s)": [2.12, 2.34], "C8–Mo(s)": [2.21, 2.27, 2.33, 2.37], "O9–Mo(s)": [2.16, 2.2]}, "own_bonds_Å": {"Mo1–C2": 2.04, "C2–O3": 1.15, "Mo1–C4": 2.0, "C4–O5": 1.28, "Mo1–C6": 2.14, "C6–O7": 1.37, "Mo1–C8": 2.19, "C8–O9": 1.41}, "bader_charge_e": -3.05, "bader_charges_e": {"Mo1": 1.06, "C2": 0.86, "O3": -1.09, "C4": 0.09, "O5": -1.15, "C6": -0.27, "O7": -1.07, "C8": -0.42, "O9": -1.05}, "work_function_eV": {"clean": 4.45, "with_it": 4.99}, "d_band_centre_of_the_bonded_atoms_when_clean_eV": -0.18, "largest_move_of_a_slab_atom_Å": 0.2, "wavenumbers_cm-1": "44 50 116 131 154 156 200 214 237 265 335 347 360 363 374 387 395 412 428 429 461 494 512 848 975 1294 1988", "poses_and_their_eV_above_it_on_the_structures_mesh": [["Mo to 6 Mo; C to 1 Mo; O to 2 Mo (×3); C to 3 Mo; C to 4 Mo", 0.0], ["Mo to 6 Mo; C to 3 Mo (×2); O to 2 Mo (×3); C to 4 Mo", 0.03]], "structure_Å": "Mo1 0.00 0.00 0.96; C2 -0.55 0.47 2.86; O3 -0.87 0.74 3.94; C4 0.50 -1.90 1.32; O5 0.65 -3.12 1.70; C6 1.17 1.79 0.94; O7 1.50 2.98 1.54; C8 -1.78 1.10 0.32; O9 -3.01 1.11 1.00; Mo(s) 0.99 -1.85 -1.39; Mo(s) -1.05 -0.06 -1.56; Mo(s) -0.27 2.39 -0.66; Mo(s) 2.05 0.58 -0.68; Mo(s) -1.13 -2.65 0.08; Mo(s) -2.95 -0.82 0.04; Mo(s) 1.03 -4.52 0.11; Mo(s) 3.00 2.86 0.06; Mo(s) 0.87 4.73 0.12; Mo(s) -3.02 1.88 -1.54; Mo(s) -4.98 1.18 0.03"}, "run_times": ["a search for a fragment's poses with the learned potential PET-MAD (75 atoms): 631 s on 16 vCPUs (AMD EPYC).", "relaxations with a learned potential, and not DFT (75 atoms): 33 s on one shared H100.", "rev-vdW-DF2 relaxation of a slab, 6 runs (66 to 75 atoms): 29 to 630 s each on 16 vCPUs (AMD EPYC, Intel Xeon).", "rev-vdW-DF2 single point on a slab, with a search for lower electronic states, 4 runs (66 to 75 atoms): 16 to 1,129 s each on 16 vCPUs (AMD EPYC, Intel Xeon).", "r²SCAN+rVV10 single point on a slab, with a search for lower electronic states, 2 runs (66 to 75 atoms): 117 to 390 s each on 16 vCPUs (AMD EPYC, Intel Xeon).", "optB88-vdW single point on a slab, with a search for lower electronic states, 2 runs (66 to 75 atoms): 36 to 191 s each on 16 vCPUs (AMD EPYC, Intel Xeon).", "RPBE single point on a slab, with a search for lower electronic states, 2 runs (66 to 75 atoms): 34 to 39 s each on 16 vCPUs (AMD EPYC).", "rev-vdW-DF2 force constants of an adsorbate by finite differences in the DFT code, 2 runs (75 atoms): 689 to 1,035 s each on 16 vCPUs (Intel Xeon)."]}